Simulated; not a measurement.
{"formula": "Ba3AgBiO6", "space_group": "R-3c", "property": "relaxed structure and formation energy", "method": {"name": "r²SCAN", "program": "dft", "known_error": "On oxides and halides in our tests, it missed measured formation enthalpies by 0.07 eV per atom and volumes by 1% on average. Its competing phases and elements may have used any of our builds. Put on one zero, their energies agreed within 0.13 meV per atom in nine of ten, but about one magnetic run in fifty ended in another state."}, "notes": ["A learned potential took the relaxation's first steps, and DFT finished it. No distortion of lower symmetry was looked for, except any that an order of spins or orbitals brings, so the crystal may be unstable against one.", "The values with spin–orbit coupling rest on a further run, with no atom moved. All the others leave it out. In our tests on four compounds of Pb, formation energies lay 0.12 eV per atom below measured enthalpies on average without the coupling, and 0.03 below with it.", "The hull is built from a list of measured and predicted phases of these elements, in the same method. Most of those were relaxed by a learned potential and then loosely by DFT, which in a few left the potential's cell as it was.", "In our tests the cohesive energies of 22 transition metals missed by 0.4 eV per atom on average, and a compound carries its elements' errors in proportion.", "Without spin–orbit coupling, which lowers free atoms of Tl, Pb, Bi and Po, the cohesive energy is too high.", "The formation energy is relative to fcc Ag, bcc Ba, rhombohedral Bi and O₂ molecules.", "Our list of phases has no other structure of this formula, so none was compared.", "r²SCAN puts Cu's and Ag's filled d levels too high, so such a compound's gap is typically 0.8 to 1.5 eV too narrow, and can close."], "structure": {"cell": {"a": 10.37, "c": 12.42}, "sites": [["Ag", "6a", 0, 0, 0.25], ["Ba", "18e", 0.348, 0, 0.25], ["Bi", "6b", 0, 0, 0], ["O", "36f", 0.02, 0.1765, 0.4009]], "relaxed_in": "r²SCAN", "before_relaxation": {"source": "a guess, made by putting other elements into another crystal's structure, and relaxing or resizing it with learned potentials", "space_group": "R-3c", "cell": {"a": 10.374, "c": 12.389}, "sites": [["Ag", "6a", 0, 0, 0.25], ["Ba", "18e", 0.3495, 0, 0.25], ["Bi", "6b", 0, 0, 0], ["O", "36f", 0.0182, 0.1753, 0.3997]]}}, "values": {"formation_energy_eV_per_atom": -2.046, "energy_above_hull_meV_per_atom": 0, "cohesive_energy_eV_per_atom": 4.62, "band_gap_eV": 1.72, "gap_is_direct": false, "least_direct_gap_eV": 1.99, "density_g_per_cm3": 7.11, "volume_Å3_per_atom": 17.52, "magnetic_order": "none", "formation_energy_with_spin_orbit_eV_per_atom": -2.005, "band_gap_with_spin_orbit_eV": 1.71, "least_direct_gap_with_spin_orbit_eV": 1.95, "dimensions_of_bonding": 3, "is_polar": false, "nearest_neighbours_Å": {"Bi–O": 2.13, "Ag–O": 2.55, "Ba–O": 2.66}, "neighbours": {"Ag": "6 O at 2.55 Å [distorted AgO₆ trigonal prism]", "Ba": "8 O at 2.66 to 3.05 Å", "Bi": "6 O at 2.13 Å [BiO₆ octahedron]", "O": "1 Bi at 2.13 Å, 1 Ag at 2.55 Å and 4 Ba at 2.66 to 3.05 Å"}, "shortest_distances_of_other_pairs_Å": {"Ag–Bi": 3.1, "Ba–Bi": 3.54, "Ag–Ba": 3.61, "Ba–Ba": 3.97}, "lowest_mixture_of_other_formulas": [{"formula": "Ba4Bi2O9", "space_group": "P-1", "share_of_atoms": 0.682, "formation_energy_eV_per_atom": -2.152, "structure_is_by_analogy": true}, {"formula": "Ba2AgO3", "space_group": "Immm", "share_of_atoms": 0.273, "formation_energy_eV_per_atom": -2.044, "structure_is_by_analogy": true}, {"formula": "Ag", "share_of_atoms": 0.045}], "energy_above_that_mixture_meV_per_atom": -22}, "notes_on_the_results": {"notes": ["Through its 6 O, Ag shares faces with 2 Bi, edges with 9 Ba, and corners with 6 Ba. Through its 8 O, Ba shares faces with 4 Ba and 2 Bi, edges with 3 Ag and 4 Ba, and corners with 2 Ag, 4 Ba and 2 Bi. Through its 6 O, Bi shares faces with 2 Ag and 6 Ba, and corners with 6 Ba.", "The relaxed crystal is itself among the listed phases, one built by analogy with a form of NaBa₃BiO₆.", "No moments survive from a start with parallel spins.", "The band gap is indirect, from the zone-boundary point k = (0.5, 0.5, 0) to Γ. The least direct gap lies at Γ. Here k is in the reciprocal axes of the conventional cell."]}, "run_times": {"relaxation_and_ground_state": ["The learned potential PET-MAD, first guess at the structure, which DFT may not use (22 atoms): 8 s on 4 vCPUs (Intel Xeon).", "r²SCAN single point, 3 runs (22 atoms): from 11 s (3×3×3 k-mesh) to 25 s (32 k-points, spin-polarised) on 4 vCPUs (AMD EPYC), summing to 55 s.", "r²SCAN relaxation (22 atoms, 32 k-points, 6 steps): 11 s on 16 vCPUs (AMD EPYC).", "r²SCAN single point with band energies (22 atoms, 32 k-points, bands at 23 k-points): 12 s on 16 vCPUs (AMD EPYC).", "r²SCAN single point with band energies (22 atoms, 32 k-points, bands at 8 k-points): 17 s on 4 vCPUs (AMD EPYC).", "r²SCAN+SOC single point with band energies (22 atoms, 3×3×3 k-mesh, bands at 10 k-points): 19 s on 16 vCPUs (AMD EPYC).", "Together these used 17 vCPU-minutes."]}}